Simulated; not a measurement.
{"fragment": "NH3", "formula": "H3N", "covered_by": "F*, 12 in the cell, or 10.8 a nm²", "face": "Mo(321)", "about": "Part of a network of reactions for the thermal atomic layer deposition of Mo on itself. The slab was cut from the crystal at rev-vdW-DF2's lattice (a = 3.149 Å), and is 8.2 Å thick, with its lowest 45% of atoms held. It has narrow (110) terraces, between close-packed steps. In rev-vdW-DF2's tests of this slab with Cl, CO and an adatom, a finer k-mesh than the energies' moved an energy of adsorption by up to 0.02 eV (0.9%), a wider cell (where the site was the same) by 0.010 eV (0.5%), and more held layers by 0.007 eV (0.4%), where the percentages are of those energies' mean size.", "method": "Plane-wave PAW DFT in our DFT code. rev-vdW-DF2 made the structures and vibrations, from starts that learned potentials proposed, and r²SCAN+rVV10, optB88-vdW and RPBE are single points on those structures. optB88-vdW is close kin to rev-vdW-DF2, so their agreement shows little. RPBE has no dispersion, so it binds large fragments too weakly, to the slab and to each other. A star marks what is adsorbed. Energies are electronic, with no zero-point energy unless they say so. PET-MAD ran with D3 dispersion. The slab is Mo66, with its lowest 30 atoms held, in a cell of 1.11 nm² by 25 Å, with a dipole correction. Its k-mesh is 2×2 shifted for structures and 3×3 for energies, which are extrapolated from a Gaussian smearing of 0.2 eV. Each energy had a search for lower electronic states. rev-vdW-DF2's also tested for a magnet, and the other methods have spin only where it found one. In a bond or a structure the slab's atoms are marked (s) and the layer's (l), and z is from the slab's highest atom under the layer alone. Atoms count as bonded within 1.22 times the sum of their covalent radii plus 0.1 Å, and hollows of different stacking aren't told apart. Wavenumbers are with the slab held still, so by the reduced mass the stretch of a bond to one of its atoms is too low, by up to about half where that atom is much the lighter. The layer is held still too, so the stretch of a heavy atom's bond to one of its light atoms can be several times too low. The layer's copies are spectators, and whatever the equation names is added to them. Every structure has that same count, which stay whole on the slab but are arranged anew, and its energy is taken against the layer alone, as its own search arranged it, which needn't be the lowest way. What is added can squeeze the spectators into the rest of a small cell, which can cost more than on a wide face at this coverage. Only a metal atom that is added, bare or in a complex, may bond to spectators, and not if one of its ligands is their like. Any other bond to one counts as another species, and so as another step. Whether such a layer would form, or last at a process's temperature, isn't tested here.", "the_layer_alone_in_rev-vdW-DF2": {"copies_by_their_bonds": {"F to 2 Mo": 6, "F to 3 Mo": 6}}, "known_errors": ["Against 9 binding energies of H, O and small molecules on Ru, Rh and Ir, derived from measurements, the mean absolute error was 0.33 eV (29% of the mean size) in rev-vdW-DF2, 0.49 (43%) in r²SCAN+rVV10, 0.33 (29%) in optB88-vdW and 0.29 (25%) in RPBE. In rev-vdW-DF2, all of them were too strong. RPBE's error is mostly that of NH₃ and two alkanes, which it binds too weakly or not at all. In rev-vdW-DF2, 7 differences between them of over 0.2 eV (0.61 on average) were 25% off, and 100% had the right sign. So rev-vdW-DF2 missed our pass mark (0.2 eV and 25%, with differences under 50% off and 85% right in sign). Trends between faces are barely tested. No measured case had a halogen, a precursor or a large ligand, or was on Mo or a compound.", "That check is of clean faces. Among spectators only two values were checked, water's binding among O on Ru and CO's barrier to burning among O on Rh (with 0.44 of a layer, against the measured 0.5), and the mean absolute error was 0.18 eV (20% of the mean size) in rev-vdW-DF2, 0.33 (37%) in r²SCAN+rVV10, 0.18 (21%) in optB88-vdW and 0.27 (30%) in RPBE. These are too few for a pass.", "A lower arrangement may exist. A fragment that is no step's reactant has seldom had such a start.", "Of 161 random states and tops on covered faces, a search twice as long from another seed found one lower by over 0.1 eV for 29 (18%), by 1.12 eV at most, and only a higher one for 25. It found one for 1 of the 2 that had none.", "In 14 random cases with no spin in the narrower cells, VASP's r²SCAN+rVV10 gave the saddles' heights over their two ends within 0.008 eV of this program's on average (1.0% of their mean size), and 0.04 eV at worst."], "search": "The learned potential PET-MAD relaxed 68 starts, and then 32 changes to the lowest. Another learned potential relaxed the lowest again. DFT relaxed 5 of the proposed structures.", "reaction": "NH3(g) → NH3*", "its_energy_eV": {"covered": {"rev-vdW-DF2": -0.81, "r²SCAN+rVV10": -0.87, "optB88-vdW": -0.85, "RPBE": -0.27, "range": "0.60 eV, 86% of their mean size (0.06 eV without RPBE)", "signs": "agree"}, "clean": {"rev-vdW-DF2": -1.19, "r²SCAN+rVV10": -1.3, "optB88-vdW": -1.19, "RPBE": -0.76}}, "rise_from_the_clean_face_eV": {"rev-vdW-DF2": 0.37, "r²SCAN+rVV10": 0.42, "optB88-vdW": 0.34, "RPBE": 0.49, "range": "0.15 eV, 37% of their mean size (0.08 eV without RPBE)", "signs": "agree"}, "in_rev-vdW-DF2": {"bonded": "N to 1 Mo", "bonded_on_the_clean_face": "N to 1 Mo", "bonds_to_the_slab_Å": {"N1–Mo(s)": [2.36]}, "own_bonds_Å": {"N1–H2": 1.02, "N1–H3": 1.02, "N1–H4": 1.03}, "bader_charge_e": 0.16, "bader_charges_e": {"N1": -1.04, "H2": 0.39, "H3": 0.4, "H4": 0.41}, "work_function_eV": {"the_layer_alone": 5.55, "with_it": 4.91}, "wavenumbers_cm-1": "94 189 217 285 625 647 1200 1573 1606 3330 3435 3457", "to_the_nearest_spectators_Å": ["H4–F(l) 2.09", "H2–F(l) 2.27", "N1–F(l) 2.57"], "structure_Å": "N1 0.00 0.00 2.02; H2 -1.02 -0.10 2.11; H3 0.34 0.62 2.76; H4 0.40 -0.93 2.16; Mo(s) 0.76 1.08 0.06; F(l) 0.49 -2.48 0.76; F(l) -2.06 -1.02 0.32; F(l) 2.40 0.68 1.39"}, "run_times": ["a search for a fragment's layers with the learned potential PET-MAD (92 atoms): 2,393 s on 16 vCPUs (AMD EPYC).", "anneals by molecular dynamics, and relaxations with a learned potential, and not DFT (78 atoms): 131 s on one shared H100.", "relaxations with a learned potential, and not DFT, 2 runs (78 to 82 atoms): 2 s each on one shared H100.", "rev-vdW-DF2 relaxation of a slab in our DFT code, 9 runs (78 to 82 atoms): 88 to 464 s each on 16 vCPUs (AMD EPYC, Intel Xeon).", "rev-vdW-DF2 single point on a slab in our DFT code, with a search for lower electronic states, 3 runs (78 to 82 atoms): 23 to 538 s each on 16 vCPUs (AMD EPYC).", "a search for a fragment's poses with the learned potential PET-MAD (70 atoms): 137 s on 16 vCPUs (AMD EPYC).", "a search for a fragment's poses among spectators with the learned potential PET-MAD (82 atoms): 248 s on 16 vCPUs (Intel Xeon).", "r²SCAN+rVV10 single point on a slab in our DFT code, with a search for lower electronic states, 2 runs (78 to 82 atoms): 198 to 255 s each on 16 vCPUs (AMD EPYC, Intel Xeon).", "optB88-vdW single point on a slab in our DFT code, with a search for lower electronic states, 2 runs (78 to 82 atoms): 85 to 90 s each on 16 vCPUs (AMD EPYC, Intel Xeon).", "RPBE single point on a slab in our DFT code, with a search for lower electronic states, 2 runs (78 to 82 atoms): 56 to 102 s each on 16 vCPUs (AMD EPYC, Intel Xeon).", "rev-vdW-DF2 force constants of an adsorbate by finite differences in our DFT code (82 atoms): 367 s on 16 vCPUs (AMD EPYC)."]}